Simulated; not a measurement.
{"formula": "Cd3BeO4", "space_group": "Pmn2_1", "property": "Raman spectrum", "method": {"name": "harmonic modes at Γ, from force constants, Born charges and Raman tensors by perturbation theory in r²SCAN, with Placzek's formula for a powder's areas at 532 nm and 300 K, off resonance", "program": "The DFT code, with our own scripts for the modes, their symmetries and their areas", "known_error": "In our tests on 40 insulators, half of 110 measured Raman lines were met within 1.4%, and nine in ten within 7%; the line of largest area was the one that is measured strongest in 8 of 10 crystals (whose spectra we took from memory), and no efficiency was set against a measured one."}, "notes": ["Strongest means of largest area. Widths aren't calculated, and a narrow line may stand taller.", "Only a few kinds of bond are examined in naming a mode's motion, so it may also stretch others.", "Stability away from Γ wasn't calculated.", "The remaining notes are on the crystal's structure and ground state.", "The gap of an oxide of Zn, Cd, In or tetravalent Sn in r²SCAN is often half the real one."], "caution": "Some of these results are doubtful; see the notes after them.", "structure": {"cell": {"a": 6.666, "b": 5.839, "c": 5.415}, "sites": [["Cd", "2a", 0, 0.1474, 0], ["Cd", "4b", 0.2449, 0.3259, 0.4961], ["Be", "2a", 0, 0.8228, 0.4931], ["O", "2a", 0, 0.0914, 0.5959], ["O", "2a", 0, 0.818, 0.1909], ["O", "4b", 0.2081, 0.6884, 0.5922]], "relaxed_in": "r²SCAN", "starting_structure": "a calculated one from the Alexandria database"}, "values": {"lines_allowed_by_symmetry": 45, "strongest_line_cm-1": 597, "strongest_line_percent_of_area": 20, "strongest_line_efficiency_1e-9_per_cm_per_sr": 390, "total_efficiency_1e-9_per_cm_per_sr": 1900, "lines": [{"frequency_cm-1": 51, "symmetry": "A2", "area_percent_of_strongest": 17, "kinetic_energy_and_motion": "Cd 91%"}, {"frequency_cm-1": 62, "symmetry": "A1", "area_percent_of_strongest": 14, "kinetic_energy_and_motion": "Cd 90%"}, {"frequency_cm-1": 73, "symmetry": "A2", "area_percent_of_strongest": "<1", "kinetic_energy_and_motion": "Cd 86%"}, {"frequency_cm-1": 80, "symmetry": "B1", "area_percent_of_strongest": "<1", "kinetic_energy_and_motion": "Cd 91%"}, {"frequency_cm-1": 88, "symmetry": "B2", "area_percent_of_strongest": 3, "kinetic_energy_and_motion": "Cd 95%"}, {"frequency_cm-1": 93, "symmetry": "A2", "area_percent_of_strongest": "<1", "kinetic_energy_and_motion": "Cd 94%"}, {"frequency_cm-1": 105, "symmetry": "B1", "area_percent_of_strongest": 1, "kinetic_energy_and_motion": "Cd 94%"}, {"frequency_cm-1": 107, "symmetry": "A1", "area_percent_of_strongest": "<1", "kinetic_energy_and_motion": "Cd 90%"}, {"frequency_cm-1": 124, "symmetry": "A2", "area_percent_of_strongest": 13, "kinetic_energy_and_motion": "Cd 96%"}, {"frequency_cm-1": 127, "symmetry": "B2", "area_percent_of_strongest": 2, "kinetic_energy_and_motion": "Cd 88%"}, {"frequency_cm-1": 128, "symmetry": "B2", "area_percent_of_strongest": 4, "kinetic_energy_and_motion": "Cd 89%"}, {"frequency_cm-1": 131, "symmetry": "B1", "area_percent_of_strongest": 10, "kinetic_energy_and_motion": "Cd 97%"}, {"frequency_cm-1": 135, "symmetry": "A1", "area_percent_of_strongest": 2, "kinetic_energy_and_motion": "Cd 95%"}, {"frequency_cm-1": 149, "symmetry": "A1", "area_percent_of_strongest": 19, "kinetic_energy_and_motion": "Cd 95%"}, {"frequency_cm-1": 156, "symmetry": "B2", "area_percent_of_strongest": "<1", "kinetic_energy_and_motion": "Cd 98%"}, {"frequency_cm-1": 287, "symmetry": "B1", "area_percent_of_strongest": 2, "kinetic_energy_and_motion": "O 71%, Cd 19%; shifts BeO₄ groups"}, {"frequency_cm-1": 293, "symmetry": "A1", "area_percent_of_strongest": 4, "kinetic_energy_and_motion": "O 71%, Cd 20%; shifts BeO₄ groups"}, {"frequency_cm-1": 305, "symmetry": "B2", "area_percent_of_strongest": 1, "kinetic_energy_and_motion": "O 73%, Cd 17%; shifts BeO₄ groups"}, {"frequency_cm-1": 309, "symmetry": "A2", "area_percent_of_strongest": "<1", "kinetic_energy_and_motion": "O 78%; stretches Cd–O"}, {"frequency_cm-1": 355, "symmetry": "B2", "area_percent_of_strongest": "<1", "kinetic_energy_and_motion": "O 74%, Cd 15%; shifts BeO₄ groups"}, {"frequency_cm-1": 356, "symmetry": "A1", "area_percent_of_strongest": 3, "kinetic_energy_and_motion": "O 74%; shifts BeO₄ groups"}, {"frequency_cm-1": 359, "symmetry": "A2", "area_percent_of_strongest": "<1", "kinetic_energy_and_motion": "O 90%; turns BeO₄ groups"}, {"frequency_cm-1": 369, "symmetry": "A1", "area_percent_of_strongest": 3, "kinetic_energy_and_motion": "O 91%; turns BeO₄ groups"}, {"frequency_cm-1": 372, "symmetry": "B1", "area_percent_of_strongest": 3, "kinetic_energy_and_motion": "O 92%; turns BeO₄ groups"}, {"frequency_cm-1": 372, "symmetry": "B2", "area_percent_of_strongest": 2, "kinetic_energy_and_motion": "O 91%; turns BeO₄ groups"}, {"frequency_cm-1": 395, "symmetry": "A2", "area_percent_of_strongest": 3, "kinetic_energy_and_motion": "O 88%; turns BeO₄ groups"}, {"frequency_cm-1": 426, "symmetry": "A1", "area_percent_of_strongest": 2, "kinetic_energy_and_motion": "O 97%; bends BeO₄ groups"}, {"frequency_cm-1": 429, "symmetry": "B1", "area_percent_of_strongest": 5, "kinetic_energy_and_motion": "O 99%; turns BeO₄ groups"}, {"frequency_cm-1": 443, "symmetry": "A2", "area_percent_of_strongest": 13, "kinetic_energy_and_motion": "O 93%; bends BeO₄ groups"}, {"frequency_cm-1": 448, "symmetry": "B2", "area_percent_of_strongest": 4, "kinetic_energy_and_motion": "O 96%; bends BeO₄ groups"}, {"frequency_cm-1": 459, "symmetry": "B1", "area_percent_of_strongest": 1, "kinetic_energy_and_motion": "O 95%; bends BeO₄ groups"}, {"frequency_cm-1": 480, "symmetry": "A1", "area_percent_of_strongest": 18, "kinetic_energy_and_motion": "O 95%; bends BeO₄ groups"}, {"frequency_cm-1": 487, "symmetry": "B2", "area_percent_of_strongest": 7, "kinetic_energy_and_motion": "O 95%; bends BeO₄ groups"}, {"frequency_cm-1": 498, "symmetry": "B1", "area_percent_of_strongest": 11, "kinetic_energy_and_motion": "O 97%; bends BeO₄ groups"}, {"frequency_cm-1": 505, "symmetry": "A2", "area_percent_of_strongest": 10, "kinetic_energy_and_motion": "O 95%; bends BeO₄ groups"}, {"frequency_cm-1": 512, "symmetry": "A1", "area_percent_of_strongest": 31, "kinetic_energy_and_motion": "O 93%; bends BeO₄ groups"}, {"frequency_cm-1": 517, "symmetry": "B2", "area_percent_of_strongest": 2, "kinetic_energy_and_motion": "O 94%; bends BeO₄ groups"}, {"frequency_cm-1": 597, "symmetry": "A1", "area_percent_of_strongest": 100, "kinetic_energy_and_motion": "O 95%; stretches Be–O symmetrically"}, {"frequency_cm-1": 601, "symmetry": "B2", "area_percent_of_strongest": "<1", "kinetic_energy_and_motion": "O 94%; stretches Be–O symmetrically"}, {"frequency_cm-1": 607, "symmetry": "B1", "area_percent_of_strongest": 21, "kinetic_energy_and_motion": "Be 86%; stretches Be–O antisymmetrically"}, {"frequency_cm-1": 640, "symmetry": "A1", "area_percent_of_strongest": 51, "kinetic_energy_and_motion": "Be 81%, O 19%; stretches Be–O antisymmetrically"}, {"frequency_cm-1": 647, "symmetry": "A2", "area_percent_of_strongest": 84, "kinetic_energy_and_motion": "Be 75%, O 25%; stretches Be–O antisymmetrically"}, {"frequency_cm-1": 657, "symmetry": "B2", "area_percent_of_strongest": 12, "kinetic_energy_and_motion": "Be 80%, O 20%; stretches Be–O antisymmetrically"}, {"frequency_cm-1": 693, "symmetry": "A1", "area_percent_of_strongest": 13, "kinetic_energy_and_motion": "Be 77%, O 23%; stretches Be–O antisymmetrically"}, {"frequency_cm-1": 711, "symmetry": "B2", "area_percent_of_strongest": 3, "kinetic_energy_and_motion": "Be 78%, O 22%; stretches Be–O antisymmetrically"}], "optical_modes_by_where_symmetry_allows_them": {"Raman": "10A2", "Raman and infrared": "13A1 + 9B1 + 13B2"}, "mean_electronic_permittivity": 4.94}, "ground_state": {"method": "r²SCAN", "program": "dft", "energy_above_hull_meV_per_atom": 107, "magnetic_order": "none"}, "notes_on_the_results": {"notes": ["The line at 647 cm⁻¹ is 84% as strong as the strongest, so a small error could make them change places.", "In the vibration at 597 cm⁻¹, with the largest move of an atom taken as 0.1 Å, the first-order changes of length include +0.04 to +0.11 Å for Be–O (1.64 to 1.68 Å long, and changing most at 1.68) and −0.05 to −0.02 Å for Cd–O (2.17 to 2.23 Å long, and changing most at 2.21).", "For the three strongest lines, the sites with at least 15% of the kinetic energy are: O3 (43%), O1 (28%) and O2 (24%) in the A1 line at 597 cm⁻¹; Be (75%) in the A2 line at 647 cm⁻¹; Be (81%) in the A1 line at 640 cm⁻¹. An element's sites are numbered in the structure's order.", "With a least direct gap of only 0.86 eV in r²SCAN, the Raman strengths are rough, and in our test a gap of 1.2 eV gave ZnO the wrong strongest line. They grow fast as a gap narrows, so any error in the gap shows in them, and a laser of 2.33 eV that is near the real gap, or above it, gives other strengths, by resonance.", "Polar modes are given at their transverse frequencies, with only the Raman area that is scattered within about 15 cm⁻¹ of those. Their longitudinal and oblique waves scatter at other frequencies, up to 763 cm⁻¹, and are left out of the lines, the total and the shares."]}, "run_times": {"this_property": ["r²SCAN DFPT Γ-point phonons, permittivity and Born charges with their ground state (16 atoms, 120 k-points, 448-point k-mesh for the density and further k-points of its own for the field's response): 3.1 min on 16 vCPUs (AMD EPYC).", "r²SCAN DFPT Raman tensors and χ⁽²⁾ with their ground state (16 atoms, 80 k-points, 720-point k-mesh for the density and further k-points of its own for the field's response): 31 min on 16 vCPUs (AMD EPYC).", "Together these used 9.0 vCPU-hours."]}}